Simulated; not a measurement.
{"subject": "A step of wet etching: the Si–O bond of Si(OH)₃–OCH₃, attacked in water by HF with H₃O⁺, with 3 further water molecules", "context": "The cluster is a free molecule that stands for one site of deposited SiO₂, with no lattice to hold it. The etchant is met in acidified HF. Clusters and etchants are crossed systematically, so this needn't be a workable etch, and one step's rate isn't a film's etch rate.", "cluster_smiles": "C[O:2][Si:1](O)(O)O", "etchant_smiles": "[FH:3].[OH3+]", "numbered_atoms": "1 is the centre, 2 leaves it, and 3 or an atom like it attacks. Protons on N, O, S and halogens are free to move, so the names are of the starting forms.", "total_charge": 1, "method": {"search": "A learned potential (OrbMol-v2), with a correction for the solvent that we fitted to DFT, searched at random for the complexes, intermediates and saddles, with protons passing directly or by way of the other molecules. It kept only paths on which the named etchant breaks the named bond, though a water may bind the centre too, and which leave the cluster's other bonds whole. So an attack by another of the molecules, on another bond or on a capping group may be faster. Most of that search ran on a quicker network that we taught to copy the potential, which then refined the lowest. All structures are closed shells, so no path by way of radicals, or of the solid's own electrons and holes, was searched.", "structures_and_vibrations": "B3LYP-D4 in PySCF, in a C-PCM continuum of water with SMD's radii (but at least 2 Å for metals), then converged the lowest candidates, followed each saddle downhill to both its ends by relaxations in short steps, and gave the vibrations, by differences of its forces. Its basis is def2-SVP on H to F, and def2-TZVP on heavier atoms without the main groups' f functions, with diffuse functions on N, chalcogens and halogens. Every structure, vibration and energy here is from DFT or beyond. ", "energies": "Final energies are single points by PySCF, in the def2-TZVPD basis with density fitting, in SMD's continuum of water at 25 °C, with SMD18's radii for Br and I and at least 2 Å for each metal. Elements past Kr have def2's scalar-relativistic core potentials, and there is no other relativity, no spin–orbit coupling and no counterpoise correction. The second continuum is C-PCM, with 1.2 times the van der Waals radii (1.32 Å for H, and at least 2.4 Å for metals) and no surface tensions. The values in a vacuum are on the same structures. There most ions with two or more negative charges don't bind their last electrons, which only the basis holds in. CCSD(T) is a composite estimate of its basis limit in a vacuum, with ωB97M-V's solvation energy added: Hartree–Fock in quadruple zeta, MP2's correlation extrapolated from triple and quadruple zeta (both by PySCF), and Psi4's DLPNO-CCSD(T) less its local MP2 in triple zeta, with its normal cut-offs, but for a tight one on pairs and looser ones on triples. The bases are jun-cc-pV(n+d)Z for H, B to F and Al to Cl, cc-pwCVnZ for the d block, and aug-cc-pwCVnZ less its highest diffuse shell for the heavier p block, with core potentials from Cu on. The d block's outer cores and the heavier p block's d shells are correlated, and other cores are frozen. On 14 small reactions of ours, the local approximation was 0.014 eV (0.6% of their mean size) from canonical CCSD(T) on average, and at most 0.04 eV (3%), and bound every complex a little too weakly.", "charges_and_bond_orders": "Charges, Wiberg's bond orders (both in intrinsic atomic orbitals) and frontier levels are ωB97M-V's in SMD. Atoms are numbered by their lines in that point's own structure, and angles are in degrees.", "free_energies": "A free energy adds to each method's energy the zero-point and thermal terms of a rigid rotor and harmonic oscillator, with Grimme's free-rotor entropy for soft modes, at 1 mol/L. Each state is the lowest arrangement that was found for it, with no symmetry number or entropy of conformers, so values are for one bond. Changes of conformer and of hydrogen bonds, the moves of protons away from an intermediate's centre or within the reactants' and products' complexes, and a metal's uptake of water are all taken to be fast.", "barriers_and_rates": "The barrier is the largest rise in free energy along the path, from the separate reactants, their complex, or any intermediate that is reached before that rise's top. B3LYP-D4, with estimated thermal terms, judges which minima off the path are so reached. But where such a minimum seemed deep enough to raise the barrier, and its way in lay within about 30 kJ/mol of that top, ωB97M-V at 25 °C settles it for all methods. Every method's barrier is along the path that is lowest by ωB97M-V, which needn't be its own lowest. Rates are Eyring's, with no tunnelling or recrossing. The continuum is that of pure water at 25 °C at every temperature, which is a rough stand-in for a hot or concentrated bath, and its own entropy is counted in the energy. Bringing molecules together costs a gas's entropy here, so a barrier from the separate reactants probably grows too fast with temperature, by roughly 15 kJ/mol in 100 K, and these rates give no reliable activation energy."}, "known_errors": "These calculations missed their check against measurements, in every method. On 31 measured rates of molecules in water, ωB97M-V's barriers are 13 kJ/mol (17%) off on average, which is over a hundredfold in rate. It orders 49 of 53 clearly different pairs of molecules' rates rightly, but its differences are about as far off as the measured ones are large. Against 19 etch rates of Si, Ge and their compounds, each taken as one site's barrier, it's 27 kJ/mol (30%) off, and orders only 16 of 21 clear pairs rightly, so it doesn't predict selectivities. Its 22 activation energies are 30 kJ/mol (51%) too low on average. No molecule tested an oxidation, fluoride's attack on Si, or any bond of Si or Ge but Si–O, and nothing tested HfO₂, ZrO₂, a low-k film or any III–V compound but AlN. For Si–O bonds, ωB97M-V's barriers are 13 kJ/mol (19%) too high on average for four methylsiloxanes with H₃O⁺ and OH⁻, but 30 (30%) too low against six etch rates of silica. In our own tests, three new searches in place of the one, with an earlier and less thorough way of following them up, moved 102 barriers by 4 kJ/mol (6%) on average, 13 of them by over 10, and by at most 26. Converging and vibrating the structures again in a triple-zeta basis on every atom moved 21 smaller cases' barriers by 1.2 kJ/mol (1.4%) on average, and by at most 4. The forces leave out the grid's response. Adding it, on a finer grid, moved 34 structures' free energies by 0.3 kJ/mol on average (0.4% of a typical barrier), and by at most 3.", "separate_reactants": {"about": "The zero of every level is the cluster alone at 1 mol/L, and the etchant together with its waters at 1 mol/L, each in the continuum. That leaves out the coming together of HF and H₃O⁺ from a dilute bath, whose free energy is +21 kJ/mol by ωB97M-V at 1 mol/L, from three waters round each.", "cluster": {"centre": "Si3", "centre's_charge": 1.97, "centre's_neighbours": [{"atoms": "Si3–O2", "group": "O(C), which leaves", "length_ang": 1.628, "bond_order": 0.73, "charge": -0.78, "hydrogen_bonds_accepted": 0}, {"atoms": "Si3–O4", "group": "OH", "length_ang": 1.635, "bond_order": 0.75, "charge": -0.92, "hydrogen_bonds_accepted": 0, "angle_from_the_leaving_atom": 114}, {"atoms": "Si3–O5", "group": "OH", "length_ang": 1.634, "bond_order": 0.75, "charge": -0.92, "hydrogen_bonds_accepted": 0, "angle_from_the_leaving_atom": 108}, {"atoms": "Si3–O6", "group": "OH", "length_ang": 1.634, "bond_order": 0.75, "charge": -0.92, "hydrogen_bonds_accepted": 0, "angle_from_the_leaving_atom": 107}], "highest_filled_eV": -10.908, "lowest_empty_eV": 0.678}, "etchant_with_its_waters": {"molecules": "HF + H₃O⁺ + 3 H₂O", "highest_filled_eV": -12.274, "imaginary_modes_counted_as_real_per_cm": ["30i"]}}, "mechanism": "associative: the centre takes a new group, and the bond breaks afterwards", "lowest_path_found": [{"point": "the reactants' complex", "molecules": "SiCH₆O₄ + F⁻ + 2 H₃O⁺ + 2 H₂O", "free_energy_at_25_C_kJ_per_mol": {"ωB97M-V": 23.5, "PBE0-D3(BJ)": 17.8, "r²SCAN-D4": 18.1, "LC-ωPBE-D3(BJ)": 24.5, "ωB97M-V in C-PCM": 23.6}, "energy_without_thermal_terms_by_ωB97M-V_kJ_per_mol": -46.5, "centre": "Si3", "centre's_charge": 1.96, "centre's_neighbours": [{"atoms": "Si3–O2", "group": "O(C), which leaves", "length_ang": 1.646, "bond_order": 0.68, "charge": -0.74, "hydrogen_bonds_accepted": 1}, {"atoms": "Si3–O4", "group": "OH", "length_ang": 1.647, "bond_order": 0.71, "charge": -0.87, "hydrogen_bonds_accepted": 1, "angle_from_the_leaving_atom": 106}, {"atoms": "Si3–O5", "group": "OH", "length_ang": 1.618, "bond_order": 0.79, "charge": -0.93, "hydrogen_bonds_accepted": 0, "angle_from_the_leaving_atom": 114}, {"atoms": "Si3–O6", "group": "OH", "length_ang": 1.625, "bond_order": 0.78, "charge": -0.91, "hydrogen_bonds_accepted": 0, "angle_from_the_leaving_atom": 106}]}, {"point": "saddle 1", "what": "Between the two ends of its descents, Si3–F7 forms, H18 moves from F7 to O9, H23 moves from O9 to O11 and H24 moves from O10 to O2.", "unstable_mode_per_cm": "194i", "that_mode_mostly_changes": ["Si3–F7", "F7–H18"], "free_energy_at_25_C_kJ_per_mol": {"ωB97M-V": 55.9, "PBE0-D3(BJ)": 59.2, "r²SCAN-D4": 50.8, "LC-ωPBE-D3(BJ)": 60.3, "ωB97M-V in C-PCM": 61.9}, "energy_without_thermal_terms_by_ωB97M-V_kJ_per_mol": -14.2, "centre": "Si3", "centre's_charge": 1.91, "centre's_neighbours": [{"atoms": "Si3–O2", "group": "O(C), which leaves", "length_ang": 1.693, "bond_order": 0.6, "charge": -0.71, "hydrogen_bonds_accepted": 1}, {"atoms": "Si3–O4", "group": "OH", "length_ang": 1.636, "bond_order": 0.76, "charge": -0.9, "hydrogen_bonds_accepted": 0, "angle_from_the_leaving_atom": 101}, {"atoms": "Si3–O5", "group": "OH", "length_ang": 1.639, "bond_order": 0.76, "charge": -0.9, "hydrogen_bonds_accepted": 0, "angle_from_the_leaving_atom": 96}, {"atoms": "Si3–O6", "group": "OH", "length_ang": 1.659, "bond_order": 0.7, "charge": -0.88, "hydrogen_bonds_accepted": 1, "angle_from_the_leaving_atom": 98}, {"atoms": "Si3–F7", "group": "F", "length_ang": 2.26, "bond_order": 0.19, "charge": -0.63, "hydrogen_bonds_accepted": 1, "angle_from_the_leaving_atom": 178}], "other_changing_bonds": [{"atoms": "O2–H24", "length_ang": 1.453, "bond_order": 0.22}, {"atoms": "F7–H18", "length_ang": 1.272, "bond_order": 0.3}, {"atoms": "O9–H18", "length_ang": 1.103, "bond_order": 0.53}, {"atoms": "O9–H23", "length_ang": 1.035, "bond_order": 0.64}, {"atoms": "O10–H24", "length_ang": 1.057, "bond_order": 0.6}, {"atoms": "O11–H23", "length_ang": 1.518, "bond_order": 0.2}]}, {"point": "intermediate 1", "what": "an adduct", "molecules": "SiCH₇O₄F + H₃O⁺ + 3 H₂O", "free_energy_at_25_C_kJ_per_mol": {"ωB97M-V": 8.5, "PBE0-D3(BJ)": 15.6, "r²SCAN-D4": 11.0, "LC-ωPBE-D3(BJ)": 14.9, "ωB97M-V in C-PCM": 8.1}, "energy_without_thermal_terms_by_ωB97M-V_kJ_per_mol": -72.0, "centre": "Si3", "centre's_charge": 1.93, "centre's_neighbours": [{"atoms": "Si3–O2", "group": "OH(C), which leaves", "length_ang": 1.937, "bond_order": 0.36, "charge": -0.57, "hydrogen_bonds_accepted": 0}, {"atoms": "Si3–O4", "group": "OH", "length_ang": 1.678, "bond_order": 0.67, "charge": -0.87, "hydrogen_bonds_accepted": 1, "angle_from_the_leaving_atom": 83}, {"atoms": "Si3–O5", "group": "OH", "length_ang": 1.665, "bond_order": 0.69, "charge": -0.88, "hydrogen_bonds_accepted": 1, "angle_from_the_leaving_atom": 85}, {"atoms": "Si3–O6", "group": "OH", "length_ang": 1.652, "bond_order": 0.75, "charge": -0.9, "hydrogen_bonds_accepted": 0, "angle_from_the_leaving_atom": 91}, {"atoms": "Si3–F7", "group": "F", "length_ang": 1.677, "bond_order": 0.54, "charge": -0.63, "hydrogen_bonds_accepted": 0, "angle_from_the_leaving_atom": 177}]}, {"point": "saddle 2", "what": "Between the two ends of its descents, Si3–O2 breaks.", "unstable_mode_per_cm": "81i", "that_mode_mostly_changes": ["O2–Si3"], "free_energy_at_25_C_kJ_per_mol": {"ωB97M-V": 14.3, "PBE0-D3(BJ)": 21.6, "r²SCAN-D4": 18.1, "LC-ωPBE-D3(BJ)": 24.6, "ωB97M-V in C-PCM": 8.4}, "energy_without_thermal_terms_by_ωB97M-V_kJ_per_mol": -54.3, "centre": "Si3", "centre's_charge": 2.0, "centre's_neighbours": [{"atoms": "Si3–O2", "group": "OH(C), which leaves", "length_ang": 2.56, "bond_order": 0.11, "charge": -0.61, "hydrogen_bonds_accepted": 0}, {"atoms": "Si3–O4", "group": "OH", "length_ang": 1.645, "bond_order": 0.71, "charge": -0.87, "hydrogen_bonds_accepted": 1, "angle_from_the_leaving_atom": 77}, {"atoms": "Si3–O5", "group": "OH", "length_ang": 1.636, "bond_order": 0.73, "charge": -0.88, "hydrogen_bonds_accepted": 1, "angle_from_the_leaving_atom": 78}, {"atoms": "Si3–O6", "group": "OH", "length_ang": 1.625, "bond_order": 0.78, "charge": -0.91, "hydrogen_bonds_accepted": 0, "angle_from_the_leaving_atom": 77}, {"atoms": "Si3–F7", "group": "F", "length_ang": 1.62, "bond_order": 0.61, "charge": -0.59, "hydrogen_bonds_accepted": 0, "angle_from_the_leaving_atom": 177}]}, {"point": "the products' complex", "molecules": "SiH₃O₃F + CH₄O + H₃O⁺ + 3 H₂O", "free_energy_at_25_C_kJ_per_mol": {"ωB97M-V": -14.2, "PBE0-D3(BJ)": -15.5, "r²SCAN-D4": -15.6, "LC-ωPBE-D3(BJ)": -7.9, "ωB97M-V in C-PCM": -12.2}, "energy_without_thermal_terms_by_ωB97M-V_kJ_per_mol": -87.4, "centre": "Si3", "centre's_charge": 2.0, "centre's_neighbours": [{"atoms": "Si3–O2", "group": "OH(C), which leaves", "length_ang": 3.605, "bond_order": 0, "charge": -0.55, "hydrogen_bonds_accepted": 2}, {"atoms": "Si3–O4", "group": "OH", "length_ang": 1.631, "bond_order": 0.75, "charge": -0.91, "hydrogen_bonds_accepted": 1}, {"atoms": "Si3–O5", "group": "OH", "length_ang": 1.62, "bond_order": 0.78, "charge": -0.93, "hydrogen_bonds_accepted": 0}, {"atoms": "Si3–O6", "group": "OH", "length_ang": 1.62, "bond_order": 0.79, "charge": -0.93, "hydrogen_bonds_accepted": 0}, {"atoms": "Si3–F7", "group": "F", "length_ang": 1.609, "bond_order": 0.62, "charge": -0.59, "hydrogen_bonds_accepted": 0}]}], "barrier": {"at_25_C_kJ_per_mol": {"ωB97M-V": 55.9, "PBE0-D3(BJ)": 59.2, "r²SCAN-D4": 50.8, "LC-ωPBE-D3(BJ)": 60.3, "ωB97M-V in C-PCM": 61.9}, "range_over_the_methods_kJ_per_mol": 11.1, "that_range_as_percent_of_ωB97M-V's_barrier": 20, "by_ωB97M-V_it_runs": "from the separate reactants to saddle 1", "its_parts_by_ωB97M-V_kJ_per_mol": {"energy_in_a_vacuum": -50.3, "the_continuum": 36.1, "zero_point_energy": 13.9, "thermal_enthalpy": -2.7, "minus_T_times_entropy": 58.9}, "the_same_rise_by_the_structures'_B3LYP-D4_kJ_per_mol": 58.5}, "rates": [{"celsius": 25, "barrier_by_ωB97M-V_kJ_per_mol": 55.9, "log10_of_the_rate_per_second_with_1_mol_per_L_of_etchant_with_its_parts_together": {"ωB97M-V": 3.0, "PBE0-D3(BJ)": 2.4, "r²SCAN-D4": 3.9, "LC-ωPBE-D3(BJ)": 2.2, "ωB97M-V in C-PCM": 1.9}}, {"celsius": 80, "barrier_by_ωB97M-V_kJ_per_mol": 67.1, "log10_of_the_rate_per_second_with_1_mol_per_L_of_etchant_with_its_parts_together": {"ωB97M-V": 2.9, "PBE0-D3(BJ)": 2.5, "r²SCAN-D4": 3.7, "LC-ωPBE-D3(BJ)": 2.3, "ωB97M-V in C-PCM": 2.1}}], "net_reaction": {"about": "That bond's reaction with the neutral reagent, between separate molecules in the continuum with no explicit water, each at 1 mol/L but for water, which is pure. Against eight measured equilibria, ωB97M-V's net reactions are 28 kJ/mol (109%) too favourable for the four in which HF replaces a borate's OH, and 6 (47%) off on average for the rest. Against the NBS tables (Wagman et al., J. Phys. Chem. Ref. Data 11, Suppl. 2, 1982), ωB97M-V in SMD hydrates a lone HF 14 kJ/mol (43%) too weakly, and a water 4 kJ/mol (16%) too strongly, which by itself makes the side with HF too high.", "smiles": "CO[Si](O)(O)O + F >> CO + O[Si](O)(O)F", "free_energy_at_25_C_kJ_per_mol": {"ωB97M-V": -43.4, "PBE0-D3(BJ)": -43.2, "r²SCAN-D4": -46.6, "LC-ωPBE-D3(BJ)": -42.4, "CCSD(T)": -43.6, "ωB97M-V in C-PCM": -41.1}, "energy_without_thermal_terms_by_ωB97M-V_kJ_per_mol": -38.7}, "other_saddles_or_held_points": {"about": "These are the structures' own B3LYP-D4 energies, with no thermal terms, above the reactants' complex. None is on the paths above.", "list": [{"between": ["intermediate 1", "an adduct"], "is_a_saddle": true, "energy_kJ_per_mol": 22.9, "changing_bonds_ang": ["O–H 1.13", "O–H 1.29"]}, {"between": ["an adduct", "an adduct"], "is_a_saddle": true, "energy_kJ_per_mol": 30.8, "changing_bonds_ang": ["O–H 1.25", "O–H 1.17"]}, {"between": ["intermediate 1", "an adduct"], "is_a_saddle": true, "energy_kJ_per_mol": 34.4, "changing_bonds_ang": ["O–H 1.26", "O–H 1.17", "O–H 1.36", "O–H 1.10"]}, {"between": ["the reactants' complex", "an adduct"], "is_a_saddle": true, "energy_kJ_per_mol": 56.9, "changing_bonds_ang": ["Si–F 2.11", "F–H 1.27", "O–H 1.11"]}, {"between": ["the reactants' complex", "an adduct"], "is_a_saddle": true, "energy_kJ_per_mol": 58.2, "changing_bonds_ang": ["Si–F 2.15", "O–H 1.49", "F–H 1.27", "O–H 1.44", "O–H 1.06", "O–H 1.04", "O–H 1.11"]}]}, "starts_in_the_search": 8319, "series": ["Si(OH)₃ bound to a precursor's leftover group, in which what changes is the group that leaves", "Si(OH)₃–OCH₃ with each etchant"], "structures_ang": {"the separate cluster": ["C 0.261 1.029 1.605", "O 0.494 -0.170 0.859", "Si -0.060 -0.488 -0.638", "O -1.689 -0.574 -0.744", "O 0.528 -1.945 -1.089", "O 0.415 0.753 -1.590", "H 0.673 1.904 1.078", "H -0.818 1.183 1.771", "H 0.762 0.927 2.577", "H -2.152 -1.304 -0.304", "H 1.480 -2.113 -1.018", "H 0.107 0.798 -2.508"], "the reactants' complex": ["C 0.429 2.718 0.924", "O 0.611 1.651 -0.030", "Si -0.319 1.418 -1.368", "O 0.501 0.340 -2.306", "O -1.764 0.764 -1.049", "O -0.504 2.881 -2.052", "F 2.247 -2.249 -0.071", "O -0.647 -1.306 2.471", "O 1.551 -0.416 1.330", "O -1.681 -1.768 -0.036", "O 0.374 -2.238 -1.569", "H 0.570 3.691 0.432", "H 1.185 2.590 1.710", "H -0.575 2.668 1.370", "H -2.468 -2.335 -0.042", "H -1.816 -0.155 -0.683", "H -1.116 3.002 -2.794", "H 1.395 0.564 -2.612", "H -1.131 -0.646 2.996", "H -0.518 -2.064 3.065", "H 0.430 -1.332 -1.986", "H 1.888 -1.217 0.709", "H 0.733 -0.742 1.821", "H 1.246 0.347 0.751", "H -1.400 -1.682 0.908", "H 1.227 -2.294 -0.912", "H -0.447 -2.189 -0.977"], "saddle 1": ["C 2.046 0.636 -2.474", "O 0.866 0.040 -1.909", "Si -0.256 0.906 -0.983", "O -0.444 2.244 -1.905", "O -1.404 -0.265 -0.993", "O 0.649 1.065 0.398", "F -1.776 1.977 0.299", "O 1.158 -1.442 1.383", "O -2.413 0.894 2.314", "O 1.377 -2.247 -1.028", "O -1.413 -1.449 2.454", "H 2.655 1.113 -1.691", "H 2.629 -0.161 -2.952", "H 1.765 1.384 -3.229", "H -1.046 2.910 -1.541", "H -2.214 -0.068 -0.501", "H 0.260 1.625 1.087", "H -2.113 1.412 1.388", "H 1.905 -1.577 1.988", "H 1.136 -0.476 1.169", "H 1.330 -2.068 -0.012", "H -2.088 1.401 3.079", "H -1.985 -0.047 2.356", "H 1.131 -1.320 -1.473", "H 0.685 -2.894 -1.256", "H -0.498 -1.517 2.092", "H -1.943 -2.078 1.940"], "intermediate 1": ["C 1.039 -1.135 1.470", "O -0.006 -0.500 0.704", "Si -1.449 -1.387 -0.235", "O -1.707 0.153 -0.851", "O -0.236 -2.296 -0.925", "O -2.143 -1.829 1.196", "F -2.682 -2.091 -1.127", "O 1.765 -0.803 -2.128", "O 0.379 1.339 -1.924", "O 1.292 2.832 -0.076", "O -0.454 1.841 1.814", "H 0.640 -1.514 2.423", "H 1.824 -0.391 1.658", "H 1.440 -1.961 0.874", "H -2.496 0.236 -1.408", "H -0.545 -2.998 -1.519", "H 0.773 1.971 -1.206", "H 1.180 3.780 -0.248", "H -1.718 -1.541 2.016", "H 2.563 -0.797 -1.575", "H 1.143 -1.427 -1.683", "H 1.013 0.532 -2.029", "H -0.468 0.950 -1.532", "H -0.241 0.384 1.117", "H 0.689 2.620 0.675", "H -0.227 1.863 2.758", "H -1.366 2.171 1.759"], "saddle 2": ["C 1.180 -1.027 1.595", "O 0.038 -0.483 0.944", "Si -1.659 -1.620 -0.599", "O -1.733 -0.038 -1.046", "O -0.246 -2.297 -1.068", "O -2.213 -1.987 0.884", "F -2.780 -2.340 -1.520", "O 1.956 -0.736 -1.752", "O 0.431 1.305 -1.797", "O 1.090 2.914 0.045", "O -0.512 2.000 2.055", "H 0.995 -1.177 2.672", "H 2.058 -0.372 1.468", "H 1.397 -2.001 1.136", "H -2.546 0.269 -1.481", "H -0.293 -3.107 -1.601", "H 0.705 1.980 -1.054", "H 0.905 3.839 -0.180", "H -1.665 -1.618 1.597", "H 1.261 -1.394 -1.518", "H 2.284 -1.002 -2.625", "H 1.119 0.535 -1.816", "H -0.427 0.872 -1.512", "H -0.191 0.384 1.344", "H 0.507 2.698 0.814", "H -0.220 2.119 2.973", "H -1.441 2.282 2.044"], "the products' complex": ["C 2.772 1.270 0.476", "O 1.570 0.495 0.378", "Si -0.698 -1.408 -1.679", "O -0.768 -2.023 -0.171", "O -2.070 -0.615 -2.016", "O 0.655 -0.554 -1.936", "F -0.673 -2.625 -2.730", "O -1.942 2.030 -1.302", "O -2.002 -0.507 1.778", "O 1.484 -2.052 1.329", "O -0.708 1.528 0.968", "H 3.621 0.709 0.057", "H 2.980 1.529 1.526", "H 2.620 2.189 -0.104", "H 1.663 -0.368 0.852", "H -2.111 0.344 -1.784", "H 1.071 -0.099 -1.158", "H 0.070 -2.151 0.346", "H -1.718 -1.157 1.093", "H -2.781 2.504 -1.178", "H -1.443 2.553 -1.952", "H -1.266 0.734 1.336", "H -2.962 -0.416 1.674", "H 2.219 -2.634 1.075", "H 1.332 -2.224 2.272", "H 0.224 1.157 0.753", "H -1.143 1.791 0.096"]}, "run_times": ["search by a learned potential (OrbMol-v2) plus a model of solvation (27 atoms): 773 s on 32 vCPUs (AMD EPYC).", "convergence of saddles, with the descents to their ends, by B3LYP-D4 in C-PCM water, in PySCF, 7 runs (27 atoms): 291 to 737 s each on 8 vCPUs (AMD EPYC, Intel Xeon).", "relaxation of the lowest candidates by B3LYP-D4 in C-PCM water, in PySCF, 3 runs (27 atoms): 345 to 703 s each on 8 vCPUs (AMD EPYC, Intel Xeon).", "vibrations by B3LYP-D4 in C-PCM water, in PySCF, 5 runs (27 atoms): 637 to 1,087 s each on 16 vCPUs (AMD EPYC, Intel Xeon).", "def2-TZVPD single points in PySCF, in four functionals in SMD water, and in ωB97M-V also in C-PCM and a vacuum, 12 runs (2 to 27 atoms): 11 to 969 s each on 4 vCPUs (AMD EPYC, Intel Xeon).", "search by a learned potential (OrbMol-v2) plus a model of solvation, 2 runs (12 to 15 atoms): 44 to 392 s each on 16 vCPUs (AMD EPYC).", "relaxation of the lowest candidates by B3LYP-D4 in C-PCM water, in PySCF, 5 runs (2 to 15 atoms): 12 to 165 s each on 4 vCPUs (AMD EPYC, Intel Xeon).", "vibrations by B3LYP-D4 in C-PCM water, in PySCF, 5 runs (2 to 15 atoms): 7 to 311 s each on 4 vCPUs (AMD EPYC, Intel Xeon).", "search by a learned potential (OrbMol-v2) plus a model of solvation, 3 runs (2 to 8 atoms): 11 to 142 s each on 4 vCPUs (AMD EPYC)."]}